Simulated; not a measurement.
{"formula": "Zr3Fe2Cu2P4", "space_group": "P-3m1", "property": "plasma frequency and Fermi velocity", "method": {"name": "r²SCAN", "program": "The DFT code and BoltzTraP2 26.3.1", "known_error": "In our tests on 28 metals, its plasma frequencies missed the measured ones by 13% in the median and were mostly too high, most of all in the magnets Fe and FeSn, at 1.7 and 2.6 times the measured."}, "notes": ["BoltzTraP2 interpolated the bands from 3852 irreducible k-points. The sums over the Fermi surface are at 300 K, without spin–orbit coupling, averaged over magnetic domains. The plasma frequency is Drude's, unscreened. All electrons are taken to have one mean free path λ, which isn't calculated. Correlations that make electrons heavier are left out.", "These are the figures of the magnetic order that is given, and can change much with that order.", "The remaining notes are on the crystal's structure and ground state.", "r²SCAN puts the magnetic metals Cr, Fe and Co too low in energy beside many of their compounds, so one that has been made can seem unstable, most of all where that element is among its competing phases.", "r²SCAN can give a metal moments that are too large, or that the real one lacks, and can choose the wrong order."], "caution": "The crystal's structure or ground state is in some doubt; see the notes after the results.", "structure": {"cell": {"a": 3.779, "c": 13.325}, "sites": [["Zr", "1a", 0, 0, 0], ["Zr", "2c", 0, 0, 0.2778], ["Fe", "2d", "1/3", "2/3", 0.4349], ["Cu", "2d", "1/3", "2/3", 0.8627], ["P", "2d", "1/3", "2/3", 0.1368], ["P", "2d", "1/3", "2/3", 0.6057]], "relaxed_in": "r²SCAN", "starting_structure": "a calculated one from the Alexandria database"}, "values": {"plasma_frequency_eV": 2.03, "rms_fermi_velocity_1e5_m_per_s": 2.54, "resistivity_times_mean_free_path_1e-16_ohm_m2": 33.5, "lowest_plasma_frequency_eV": 1.96, "highest_plasma_frequency_eV": 2.15, "resistivity_times_mean_free_path_along_best_axis_1e-16_ohm_m2": 29.0, "resistivity_times_mean_free_path_along_worst_axis_1e-16_ohm_m2": 36.3}, "ground_state": {"method": "r²SCAN", "program": "dft", "energy_above_hull_meV_per_atom": 71, "magnetic_order": "antiferromagnetic"}, "notes_on_the_results": {"notes": ["The plasma frequency is 1.96 eV in the ab plane and 2.15 along c, with a root mean square of 2.03. On their own k-mesh, these sums have 0.37 states per eV and atom at the Fermi level.", "The resistivity times λ is 36.3 × 10⁻¹⁶ Ω m² in the ab plane and 29.0 along c, with a harmonic mean of 33.5.", "The remaining notes are on the crystal's structure and ground state.", "In its magnetic order, a distortion shifts atoms by up to 0.01 Å, which is averaged out in the structure that is given."]}, "run_times": {"this_property": ["r²SCAN single point with band energies, 22 runs (22 atoms, 320 k-points, spin-polarised): from 78 s (bands at 69 k-points) to 3.2 min (bands at 320 k-points) on 16 vCPUs (AMD EPYC), summing to 55 min.", "BoltzTraP2, band interpolation and Boltzmann transport, 4 runs (22 atoms, 14 bands): from 4 s (69 irreducible k-points) to 11 s (1,332 irreducible k-points) on 4 vCPUs (AMD EPYC), summing to 24 s.", "BoltzTraP2, band interpolation and Boltzmann transport (22 atoms, 14 bands, 3,852 irreducible k-points): 37 s on 32 vCPUs (Intel Xeon).", "Together these used 15 vCPU-hours."]}}